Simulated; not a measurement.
{"formula": "CuInS2", "space_group": "P-4m2", "property": "point defect", "of": {"defect": "In vacancy"}, "method": {"name": "HSE06 supercell at one k-point, with the atoms relaxed from where r²SCAN left them after a search in PBEsol, and corrected for its size, with r²SCAN's changes of energy in a larger supercell of 96 atoms", "program": "VASP 6.6.1, with our DFT code for the band gap and the permittivities, and pydefect 0.10.1 for the correction", "known_error": "This sort of defect wasn't checked systematically, but donors' levels deeper than 0.1 eV were 0.3 eV from measured ones on average, and anion vacancies' 0.5 eV; those tests had no larger supercell and no relaxation in the hybrid."}, "notes": ["Charges from +1 to −3 were calculated, in a supercell of 48 atoms whose images lie 10.4 Å apart. There, at one mean-value k-point, away from Γ, VASP relaxed 24 defect structures with PBEsol, and then, with r²SCAN, the best at each charge that the defect held. A relaxation stops, often at its first step in the second functional, once it is predicted to gain under 4 meV more in the first or 8 meV in the second, and that gain is counted. One that runs out of steps may have up to 50 meV left. The size correction (after Kumagai and Oba) uses a static permittivity of 11.7 to 12.3 by axis. Across a direct gap of only 0.32 eV that permittivity may be too large, and so the correction too small.", "Only the nearest neighbours are listed, so longer bonds may be left out.", "The remaining notes are on the crystal's structure and ground state.", "r²SCAN puts Cu's and Ag's filled d levels too high, so such a compound's gap is typically 0.6 to 1.1 eV too narrow, and can close."], "caution": "Some of these results are doubtful; see the notes after them.", "values": {"host_band_gap_eV": 1.19}, "structure": {"cell": {"a": 3.932, "c": 5.49}, "sites": [["Cu", "1a", 0, 0, 0], ["In", "1c", 0.5, 0.5, 0.5], ["S", "2g", 0, 0.5, 0.2222]], "relaxed_in": "r²SCAN", "starting_structure": "a calculated one from the Open Quantum Materials Database"}, "ground_state": {"method": "r²SCAN", "program": "our DFT code", "energy_above_hull_meV_per_atom": 0, "magnetic_order": "none"}, "notes_on_the_results": {"notes": ["VASP then relaxed the perfect cell and five of the defect's structures in HSE06, on the same lattice. The perfect cell's atoms moved by up to 0.04 Å, which gained 0.12 eV, and the defect's structures were given the same moves beforehand. The valence-band top is the perfect cell's highest level, moved by r²SCAN's step from its k-point to the true top. The gap of 1.19 eV is HSE06's by our DFT code on r²SCAN's structure, plus the 0.07 eV by which relaxing widened it at the cell's k-point.", "At a charge of −1 it was run only without spin, between two states that have spin. So a lower state there may have been missed, and the level that skips it isn't settled.", "A carrier that is widely spread in r²SCAN isn't shown to be localised in the hybrid. In so small a cell its exchange with itself and the size correction then make its level too deep, so that isn't settled. In our tests such acceptors came out 0.15 to 0.35 eV deeper than measured.", "With r²SCAN, VASP also relaxed the states that are stable or nearly so in a larger supercell, of 96 atoms whose images lie 13.5 Å apart, and corrected them likewise. That changed their energies by +0.02 eV at 0, +0.19 eV at −1, +0.05 eV at −2 and −0.05 eV at −3. HSE06 wasn't run in that cell, and its energies at those charges are given the same changes. A still larger cell might move a level by up to as much again, either way.", "As the Fermi level rises through the gap, the defect's charge seems to go from 0 to −2, then −3. (0/−2) isn't settled, and came out 0.60 eV above the valence-band top and 0.60 eV below the conduction-band bottom. It takes more than one electron at once (negative U), and there the charge −1 lies 0.11 eV higher. (−2/−3) isn't settled, and came out 0.98 eV above the valence-band top and 0.22 eV below the conduction-band bottom. No positive state was found to be stable in the gap (though the crossing (+1/0) lies only 0.40 eV inside the valence band).", "Counting from the valence-band top, the study from r²SCAN's energies, in HSE06's gap of 1.12 eV on r²SCAN's structure, has (0/−1) at 0.37 eV; (−1/−2) at 0.54 eV; (−2/−3) at 0.67 eV. Not all of that study's levels are settled.", "At a charge of −3, its 4 nearest S (at first 2.47 Å away) move about 0.15 Å inwards. At a charge of −2, with one unpaired electron, its 4 nearest S (at first 2.47 Å away) move about 0.15 Å inwards. At a charge of 0, with one unpaired electron and 62% of the atoms' spin on one S and two Cu, one S atom nearby moves 1.0 Å towards the site, and then has 1 S at 2.11 Å, 1 Cu at 2.33 Å and 1 In at 2.51 Å, while one other S atom moves 1.0 Å towards the site.", "The defect's own relaxation in HSE06 gained 0.02 eV at +1, 0.04 eV at 0, 0.02 eV at −1, 0.01 eV at −2 and 0.01 eV at −3.", "The following capture's numbers are only for information, and aren't settled, since one of its two states isn't counted as stable. At a charge of −1 the defect can capture a hole from the valence-band top, which frees 0.71 eV. The atoms then move, by 1.5 amu^½ Å in mass-weighted distance, and give 0.11 eV to phonons, so the emission peaks at 0.60 eV. Of that relaxation, 0.05 eV is the correction for the cell's size, mostly for the ions' polarisation beyond it. The motion and its forces are only those within the cell. They relax too little within the cell for the phonons' energy to be told from noise, but by a classical estimate the band is 0.18 eV wide at half its height at 300 K. As it came, that energy is 27 meV, for a Huang–Rhys factor of 4.1, which is only for information. The two states' parabolas cross 0.81 eV up, which is the classical barrier to capture without light. Any error in HSE06's gap passes into these energies. This capture is at the level (0/−1), 0.71 eV above the valence-band top and 0.49 eV below the conduction-band bottom. That isn't among the levels above, since the state at a charge of −1 misses being stable by 0.11 eV where it comes nearest. In that state, one S atom nearby moves 1.0 Å towards the site, and then has 1 S at 2.09 Å, 1 Cu at 2.33 Å and 1 In at 2.51 Å, while one other S atom moves 1.0 Å towards the site.", "At a charge of −1 or above, the vacancy's holes can bond the anions around it in many ways. So further starting structures brought those anions together, or moved one towards the empty site. The most promising new structures, if any, were also relaxed in r²SCAN, and count where it finds them clearly lower. A still lower one isn't ruled out. That near the conduction-band bottom, and at so high a charge, (−2/−3) may not lie in the gap at all, given the error of the correction for the cell's size.", "The study in r²SCAN has these doubts, which the hybrid hasn't tested. With the Fermi level at the conduction-band bottom, Cu on In's site and a distant vacancy of Cu together cost 1.4 eV less, so there this vacancy may turn into such a pair.", "Another form of this crystal is 1 meV per atom lower, so this one may be unstable to a distortion that this supercell can't hold."]}, "run_times": {"this_property": ["Our DFT code, r²SCAN single point (4 atoms, 96 k-points): 11 s on 4 vCPUs (AMD EPYC 7R43).", "Our DFT code, HSE06 single point with band energies (4 atoms, 245 k-points, bands at 4 k-points): 37 s on 16 vCPUs (AMD EPYC).", "Our DFT code, r²SCAN single point with band energies (4 atoms, 216 k-points, bands at 4 k-points): 7 s on 4 vCPUs (AMD EPYC).", "Our DFT code, r²SCAN DFPT Γ-point phonons, permittivity and Born charges with their ground state (4 atoms, 490 k-points, 5,415-point k-mesh for the density and further k-points of its own for the field's response): 2.0 min on 4 vCPUs (Intel Xeon Platinum 8488C).", "pydefect, finite-size charge corrections, 34 runs: 2 to 4 s each on 4 vCPUs, summing to 89 s.", "Its runs, timed or not, include those on the perfect crystal, and the semilocal search for the defect's structures."]}}